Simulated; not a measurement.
{"formula": "MgCr2O4", "space_group": "Cmcm", "property": "relaxed structure and ground state", "method": {"name": "r²SCAN+U (U = 1 eV on Cr)", "program": "dft", "in_general": "The crystal is relaxed with density functional theory in a plane-wave PAW code, using r²SCAN+U, with spin. That is r²SCAN, a meta-GGA functional, with Dudarev's U of 1.4 eV on Ti, 1 eV on V, 1 eV on Cr, 1.7 eV on Mn, 2.5 eV on Fe, 2.3 eV on Co, 2.4 eV on Ni, 2.7 eV on Mo and 3 eV on W. DFT starts from a learned potential's guess (PET-MAD or PET-OMat) where that lies near the starting structure, and from the starting structure too where the guess goes far. A few collinear magnetic orders are tried wherever a moment survives, and the relaxation keeps the starting symmetry unless such an order, or an order of the orbitals, lowers it. All this is at 0 K, for perfectly ordered crystals, without zero-point energy, spin–orbit coupling or long-range dispersion forces. Each U acts on the metal's d orbitals, made orthogonal to its neighbours' orbitals. Shinagawa et al. fitted the values to oxides' enthalpies and cathodes' voltages (2026, arXiv:2611.35542), and we refitted V's and Fe's to measured enthalpies, since theirs act on other orbitals and are too strong on these. With a U the d electrons can settle in several states. So where a magnetic ion's electrons have a choice of orbitals, or a magnet has little or no gap, the DFT code searches for the lowest state within the cell. Where its orbitals have less symmetry than the crystal, the atoms are free to follow. Bonding puts some charge into orbitals that are formally empty, most often under 0.4 of an electron for each orbital and spin, but up to about 0.75 in those that point at the anions around trivalent or tetravalent Mn or Ni. So a d shell's printed occupations add up to more than its ion's count, by about 0.3 for a divalent ion in an oxide, 1 for a trivalent one, 2 for a tetravalent one, and 2 to 4.5 where it is formally empty.", "caveats": ["The reference energies of O₂, F₂, Cl₂ and each metal with a U, and most values of U, were fitted to measured formation enthalpies, which may have included this crystal's."]}, "structure": {"cell": {"a": 2.839, "b": 9.535, "c": 9.691}, "sites": [["Mg", "4c", 0, 0.1121, 0.25], ["Cr", "8f", 0, 0.367, 0.0719], ["O", "4a", 0, 0, 0], ["O", "4c", 0, 0.4617, 0.25], ["O", "8f", 0, 0.2718, 0.6142]], "relaxed_in": "r²SCAN+U (U = 1 eV on Cr)", "starting_structure": "a calculated one from the Materials Project", "before_relaxation": {"space_group": "Cmcm", "cell": {"a": 2.926, "b": 9.672, "c": 9.829}, "sites": [["Mg", "4c", 0, 0.1092, 0.25], ["Cr", "8f", 0, 0.3668, 0.0717], ["O", "4a", 0, 0, 0], ["O", "4c", 0, 0.4633, 0.25], ["O", "8f", 0, 0.2703, 0.6136]]}}, "values": {"volume_Å3_per_atom": 9.37, "density_g_per_cm3": 4.87, "formation_energy_eV_per_atom": -2.524, "band_gap_eV": 2.9, "least_direct_gap_eV": 2.99, "magnetic_order": "antiferromagnetic", "net_spin_moment_μB_per_formula_unit": 0.0, "largest_atomic_spin_moment_μB": 2.38}, "notes_on_the_results": {"notes": ["Relaxed MgCr₂O₄: space group Cmcm, 14 atoms in the primitive cell, 9.37 Å³ per atom, 4.87 g/cm³", "Neighbours: Mg has 8 O (2 at 2.02, 4 at 2.23 and 2 at 2.65 Å). Cr has 6 O at 1.95 to 2.03 Å [CrO₆ octahedron, angles 83 to 97°]. O1 has 4 Cr at 2.03 Å and 2 Mg at 2.65 Å. O2 has 2 Cr at 1.95 Å and 2 Mg at 2.02 Å. O3 has 3 Cr (2 at 1.98 and 1 at 2.02 Å) and 2 Mg at 2.23 Å. The shortest Mg–Mg distance is 2.84 Å, Cr–Cr 2.84 Å and Mg–Cr 2.98 Å.", "Formation energy: −2.524 eV per atom, from hcp Mg (space group P6_3/mmc), Cr's fitted energy and O₂'s fitted energy.", "Magnetism: antiferromagnetic, with no net moment. Spins are opposed in all of the Cr–Cr pairs at 2.84 Å and in none at 2.89 Å. The pairs that O bridges at over 140° are Cr–O–Cr at 4.05 Å (180°), all opposed. The moments within atomic spheres, whose radii are about 0.4 of each atom's shortest bond and so grow with it, are Cr ±2.38 μB.", "This is the lowest state found from 14 collinear starts. On the structure relaxed from parallel spins, rougher runs with fewer k-points give the states these energies in meV per Cr, by the share of Cr–Cr pairs that are opposed: all at 2.88 Å, all at 2.89 Å, half at 2.99 Å, none at 3.45 Å and none at 4.08 Å, −54; this order (all at 2.88 Å, none at 2.89 Å, half at 2.99 Å, none at 3.45 Å and all at 4.08 Å), −53; all at 2.88 Å, all at 2.89 Å, half at 2.99 Å, all at 3.45 Å and none at 4.08 Å, −50; all at 2.88 Å, none at 2.89 Å, half at 2.99 Å, all at 3.45 Å and all at 4.08 Å, −49; parallel, 0. With each relaxed and with the full k-points, this state lies 61 meV per Cr below parallel spins. The order that is lowest in the list ends 0.4 meV per Cr above this one. In the rougher runs, another order has nearly this one's energy, and a gap in r²SCAN+U that is about 0.4 eV narrower. The list leaves out further states, from −32 up.", "Occupations of the d shells' natural orbitals, out of 1 for each spin, with U = 1 eV on Cr: Cr, majority 0.98 × 3, 0.32, 0.29 and minority 0.25, 0.23, 0.10 × 3.", "Band gap (r²SCAN+U): 2.90 eV, indirect. The least direct gap is 2.99 eV. That is in the zone of the magnetic cell, which is twice as large as the crystal's primitive cell and folds its bands."]}, "run_times": {"this_calculation": ["r²SCAN+U single point, 16 runs: from 7 s to 38 s (both of those: 14 atoms, 48 k-points, spin-polarised, light settings) on 4 vCPUs, summing to 4.2 min.", "r²SCAN+U single point, 3 runs (spin-polarised): from 10 s (14 atoms, 324 k-points) to 19 s (28 atoms, 160 k-points) on 16 vCPUs (AMD EPYC), summing to 45 s.", "r²SCAN+U relaxation, 3 runs (spin-polarised, 6 steps): from 11 s to 14 s (both of those: 28 atoms, 40 k-points) on 16 vCPUs (AMD EPYC), summing to 37 s.", "r²SCAN+U single point with band energies, 3 runs (28 atoms, 160 k-points, spin-polarised): from 18 s (bands at 35 k-points) to 37 s (bands at 109 k-points) on 16 vCPUs (AMD EPYC), summing to 78 s.", "Together these used 60 vCPU-minutes."]}}